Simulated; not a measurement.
{"formula": "Sb2AsS2", "space_group": "C2/m", "property": "one free layer's structure and bands, and the energy to peel it off the crystal", "method": {"name": "r²SCAN+rVV10, with HSE06 for the gap that is marked so", "program": "dft", "known_error": "In our tests its exfoliation energies lay within the wide scatter of measurements for three crystals and 35% under the one measurement for a fourth, the gaps of 11 monolayers were on average a fifth narrower than tunnelling spectra give on a substrate (which itself narrows them), and the ionisation energies of three dichalcogenides were within 0.15 eV of the usual values on a substrate, so that with the narrow gaps their affinities came out 0.4 to 0.6 eV too large, while wide-gap BN's ionisation energy was 1.5 eV too small. Those tests were all without HSE06."}, "notes": ["Here k is in the reciprocal vectors of the layer's cell.", "The layer's other figures leave out spin–orbit coupling.", "The layer was relaxed with about 14 Å of vacuum between its images, keeping its symmetry, and wasn't tested for distortions or unstable vibrations. Its cell is converged to about 0.3% by its stress, with any steps made between relaxations in fixed cells.", "The space group and the ground state are the bulk crystal's, as are the sizes of the errors in the later notes, though their warnings about the method hold for the layer too."], "caution": "Some of these results are doubtful; see the notes after them.", "structure": {"free_layer": {"layer_group_in_its_standard_setting": "c2/m11", "cell": {"a": 3.908, "b": 11.807, "gamma": 99.53}, "columns": ["element", "x", "y", "height_Å"], "atoms": [["Sb", 0.9139, 0.8278, -1.392], ["Sb", 0.7004, 0.4009, -1.191], ["Sb", 0.2996, 0.5991, 1.191], ["Sb", 0.0861, 0.1722, 1.392], ["As", 0.4924, 0.9849, -1.201], ["As", 0.5075, 0.0151, 1.201], ["S", 0.286, 0.5719, -1.206], ["S", 0.12, 0.24, -0.936], ["S", 0.88, 0.76, 0.936], ["S", 0.714, 0.428, 1.206]], "relaxed_in": "r²SCAN+rVV10"}, "bulk_crystal": {"cell": {"a": 10.886, "b": 3.95, "c": 12.747, "beta": 116.44}, "sites": [["Sb", "4i", 0.0499, 0, 0.3301], ["Sb", "4i", 0.1909, 0, 0.1011], ["As", "4i", 0.3949, 0, 0.5117], ["S", "4i", 0.2037, 0, 0.7369], ["S", "4i", 0.3996, 0, 0.0747]], "relaxed_in": "r²SCAN+rVV10", "starting_structure": "a measured one from the Crystallography Open Database"}}, "values": {"exfoliation_energy_meV_per_Å2": 31.9, "exfoliation_energy_meV_per_atom": 144, "layer_band_gap_eV": 1.16, "layer_gap_is_direct": false, "layer_least_direct_gap_eV": 1.38, "layer_valence_top_at": "k = (0, 0.5)", "layer_conduction_bottom_at": "Γ", "layer_band_gap_hse06_eV": 1.57, "layer_band_gap_with_spin_orbit_eV": 1.12, "layer_ionisation_energy_eV": 4.63, "layer_electron_affinity_eV": 3.47, "layer_magnetic_order": "none", "layer_thickness_between_outermost_nuclei_Å": 2.78, "layer_strain_when_freed_percent": {"least": -1.1, "greatest": 2.0}, "layer_spacing_in_the_crystal_Å": 5.44, "shortest_contact_between_layers_Å": 3.42}, "ground_state": {"method": "r²SCAN+rVV10", "program": "dft", "energy_above_hull_meV_per_atom": 0, "magnetic_order": "none"}, "notes_on_the_results": {"notes": ["Where the edges lie is less sure than the gap, since other valleys may come close.", "In HSE06, by the DFT code, at the same positions and without spin–orbit coupling, the layer's gap is 1.57 eV, indirect by 0.22 eV. The crystal's gap in HSE06 is 0.64 eV.", "In the DFT code's r²SCAN+rVV10, the layer's gap is 1.12 eV with spin–orbit coupling and 1.16 eV without.", "The shortest contact between the crystal's layers is Sb–As, which may be partly a chemical bond, unlike those in the van der Waals crystals of our tests.", "The remaining notes are on the crystal's structure and ground state.", "In r²SCAN+rVV10, a gap as narrow as this crystal's is often half the real one, or less."]}, "run_times": {"this_property": ["r²SCAN+rVV10 single point, 9 runs (10 atoms, 168 k-points): 9 to 23 s each on 16 vCPUs, summing to 2.3 min.", "r²SCAN+rVV10 single point, 3 runs (10 atoms, cell with vacuum): from 34 s (24 k-points) to 63 s (12 k-points) on 4 vCPUs, summing to 2.3 min.", "r²SCAN+rVV10 relaxation in a fixed cell, 5 runs (10 atoms, 24 k-points, cell with vacuum): from 59 s (3 steps) to 1.9 min (5 steps) on 16 vCPUs, summing to 7.4 min.", "r²SCAN+rVV10 single point with band energies, 6 runs (10 atoms, 12 k-points, cell with vacuum): from 11 s (bands at 20 k-points) to 39 s (bands at 50 k-points) on 16 vCPUs, summing to 2.6 min.", "r²SCAN+rVV10 single point with band energies, 2 runs (10 atoms, 12 k-points, bands at 10 k-points, cell with vacuum): 42 to 63 s each on 4 vCPUs (Intel Xeon).", "HSE06 single point with band energies (10 atoms, 12 k-points, bands at 4 k-points): 2.5 min on 32 vCPUs (Intel Xeon).", "HSE06 single point with band energies (10 atoms, 100 k-points, bands at 3 k-points): 39 min on 16 vCPUs (AMD EPYC).", "r²SCAN+rVV10+SOC single point with band energies (10 atoms, 10 k-points, bands at 13 k-points, cell with vacuum): 1.7 min on 16 vCPUs (AMD EPYC).", "Together these used 16 vCPU-hours."]}}